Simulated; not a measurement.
{"formula": "LiLa2AgO2S2", "space_group": "P-4m2", "property": "electric field gradients and quadrupole couplings", "method": {"name": "r²SCAN", "program": "dft", "known_error": "In our tests on 74 crystals, 83 quadrupole couplings of various elements lay typically 10% from the measured ones, and within 25% four times in five, though small ones can be far off."}, "notes": ["The gradients are for atoms at rest. Vzz is the tensor's principal value of largest size. A coupling is the size of eQVzz/h, for the isotope's tabulated quadrupole moment Q (Stone, IAEA, INDC(NDS)-0833, 2021). A site's number counts its element's sites in the structure's order.", "The remaining notes are on the crystal's structure and ground state.", "r²SCAN puts Cu's and Ag's filled d levels too high, so such a compound's gap is typically 0.6 to 1.1 eV too narrow, and can close."], "structure": {"cell": {"a": 4.048, "c": 8.917}, "sites": [["Li", "1a", 0, 0, 0], ["Ag", "1b", 0.5, 0.5, 0], ["La", "2g", 0, 0.5, 0.3612], ["O", "1c", 0.5, 0.5, 0.5], ["O", "1d", 0, 0, 0.5], ["S", "2g", 0, 0.5, 0.8228]], "relaxed_in": "r²SCAN", "starting_structure": "a calculated one from the Open Quantum Materials Database"}, "values": {"sites": {"Li": {"Vzz_1e21_V_per_m2": -0.021, "asymmetry": 0.0, "isotope": "7Li", "quadrupole_coupling_size_MHz": 0.02, "highest_NQR_line_MHz": 0.01}, "Ag": {"Vzz_1e21_V_per_m2": -1.92, "asymmetry": 0.0}, "La": {"Vzz_1e21_V_per_m2": 9.26, "asymmetry": 0.12, "Vzz_axis": "along c", "isotope": "139La", "quadrupole_coupling_size_MHz": 46.1, "highest_NQR_line_MHz": 9.87}, "O1": {"Vzz_1e21_V_per_m2": 0.68, "asymmetry": 0.0, "isotope": "17O", "quadrupole_coupling_size_MHz": 0.424, "highest_NQR_line_MHz": 0.127}, "O2": {"Vzz_1e21_V_per_m2": 0.5, "asymmetry": 0.0, "isotope": "17O", "quadrupole_coupling_size_MHz": 0.309, "highest_NQR_line_MHz": 0.093}, "S": {"Vzz_1e21_V_per_m2": -3.38, "asymmetry": 0.74, "isotope": "33S", "quadrupole_coupling_size_MHz": 5.67, "highest_NQR_line_MHz": 3.08}}}, "ground_state": {"method": "r²SCAN", "program": "dft", "energy_above_hull_meV_per_atom": 1, "magnetic_order": "none"}, "run_times": {"this_property": ["r²SCAN single point with electric field gradients (8 atoms, 294 k-points): 6 s on 4 vCPUs (AMD EPYC)."]}}